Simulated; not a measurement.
{"formula": "Ca2SnO4", "space_group": "Pbam", "property": "Seebeck coefficient against doping and temperature", "of": {"carriers": "holes"}, "method": {"name": "Boltzmann equation at a constant relaxation time, on HSE06's bands with spin–orbit coupling, as our own script fitted them to its levels and r²SCAN's", "program": "The DFT code and BoltzTraP2 26.3.1", "known_error": "In our only tests with gaps over 1 eV in r²SCAN, on three oxides and TiCoSb, whose gaps reach 2.2 eV, it fell short of all 14 measured coefficients, typically by a third."}, "notes": ["BoltzTraP2 interpolated the bands from 264 k-points that symmetry leaves distinct, and misses further points near the edges by about 2 meV.", "Each mass is that of one parabolic band with as many holes and the same conductivity or Seebeck coefficient.", "The values without an axis are for grains of all orientations side by side.", "While one sign of carrier conducts, the coefficient depends on how the relaxation time changes with energy, and not on its length. The second set of values has scattering in proportion to the density of states, which in doped crystals missed measurements by more, nearly always falling short, and sometimes had the wrong sign.", "Doping only moves the Fermi level in the static crystal's bands, which is crude at 10²¹ per cm³. Phonon drag and polarons are left out, and whether the crystal can be so doped or so heated isn't calculated.", "The remaining notes are on the crystal's structure and ground state.", "The gap in r²SCAN is typically 20 to 30% too narrow, by our tests."], "caution": "Some of these results are doubtful; see the notes after them.", "values": {"net_doping_per_cm3": [1e+18, 1e+19, 1e+20, 1e+21], "seebeck_coefficient_microvolt_per_K": {"300 K": [753, 555, 360, 181], "600 K": [842, 643, 445, 250], "900 K": [881, 683, 485, 287]}, "seebeck_coefficient_with_scattering_by_density_of_states_microvolt_per_K": {"300 K": [624, 427, 239, 99], "600 K": [761, 562, 366, 182], "900 K": [825, 626, 429, 236]}, "seebeck_coefficient_by_axis_microvolt_per_K": {"a": {"300 K": [737, 539, 345, 171], "600 K": [843, 645, 447, 255], "900 K": [892, 694, 496, 300]}, "b": {"300 K": [754, 556, 361, 184], "600 K": [838, 640, 441, 246], "900 K": [870, 672, 473, 275]}, "c": {"300 K": [771, 573, 376, 186], "600 K": [848, 650, 452, 256], "900 K": [894, 696, 498, 301]}}, "conductivity_over_relaxation_time_1e18_per_ohm_m_s": {"300 K": [0.011, 0.11, 1.1, 10], "600 K": [0.0083, 0.083, 0.83, 7.9], "900 K": [0.0064, 0.064, 0.64, 6.2]}, "conductivity_over_relaxation_time_by_axis_1e18_per_ohm_m_s": {"a": {"300 K": [0.009, 0.089, 0.88, 7.9], "600 K": [0.0064, 0.064, 0.63, 6.0], "900 K": [0.0051, 0.051, 0.51, 4.9]}, "b": {"300 K": [0.017, 0.17, 1.7, 16], "600 K": [0.013, 0.13, 1.3, 12], "900 K": [0.0098, 0.098, 0.97, 9.4]}, "c": {"300 K": [0.0066, 0.066, 0.66, 6.8], "600 K": [0.0054, 0.054, 0.54, 5.2], "900 K": [0.0044, 0.044, 0.44, 4.2]}}, "fermi_level_below_the_valence_band_top_eV": {"300 K": [-0.14, -0.08, -0.02, 0.05], "600 K": [-0.37, -0.25, -0.13, -0.01], "900 K": [-0.62, -0.44, -0.26, -0.08]}, "conductivity_mass_in_electron_masses": {"300 K": [2.6, 2.6, 2.6, 2.7], "600 K": [3.4, 3.4, 3.4, 3.6], "900 K": [4.4, 4.4, 4.4, 4.6]}, "seebeck_mass_in_electron_masses": {"300 K": [7.4, 7.5, 7.6, 8.1], "600 K": [7.4, 7.4, 7.4, 7.3], "900 K": [6.7, 6.7, 6.7, 6.6]}, "highest_power_factor_over_relaxation_time_1e10_W_per_m_K2_s": {"300 K": 34, "600 K": 49, "900 K": 51}, "doping_at_that_power_factor_per_cm3": {"300 K": 1e+21, "600 K": 1e+21, "900 K": 1e+21}, "seebeck_coefficient_at_that_power_factor_microvolt_per_K": {"300 K": 181, "600 K": 250, "900 K": 287}, "gap_of_these_bands_eV": 4.5}, "structure": {"cell": {"a": 5.745, "b": 9.714, "c": 3.266}, "sites": [["Ca", "4g", 0.0703, 0.3183, 0], ["Sn", "2b", 0, 0, 0.5], ["O", "4g", 0.2274, 0.0484, 0], ["O", "4h", 0.1356, 0.8072, 0.5]], "relaxed_in": "r²SCAN", "starting_structure": "a measured one from the Crystallography Open Database"}, "ground_state": {"method": "r²SCAN", "program": "dft", "energy_above_hull_meV_per_atom": 0, "magnetic_order": "none"}, "notes_on_the_results": {"notes": ["The bands are r²SCAN's, corrected by a fit to HSE06's own levels at 54 k-points. Near the edges the fit misses a point that is left out of it by about 13 meV, on average.", "The bands have a gap of 4.50 eV, against a gap of 3.53 eV in r²SCAN with spin–orbit coupling.", "Within 0.3 eV of their top, the valence bands have maxima at the zone-boundary point k = (0, 0, 0.5) (one valley), at Γ (one valley, 0.07 eV lower), at the zone-boundary point k = (0, 0, 0.5) (one valley, 0.09 eV lower), at Γ (one valley, 0.10 eV lower) and further off at other points. Here k is in the reciprocal axes of the conventional cell. Near the valence band's top the fit misses one of HSE06's own levels by 37 meV, so a valley there may be only the fit's, and the holes' masses and coefficients may be well off. Valleys with a barrier of under 15 meV between them count as one.", "The highest power factor is sought among the dopings of 10¹⁷ to 10²¹ per cm³ that give the coefficient the carriers' own sign, and leave the Fermi level within 0.5 eV of the gap. At 300, 600 and 900 K it is still rising at one of those limits."]}, "run_times": {"this_property": ["r²SCAN+SOC single point with band energies, 7 runs (14 atoms, 60 k-points): from 20 s (bands at 12 k-points) to 73 s (bands at 78 k-points) on 16 vCPUs, summing to 4.1 min.", "Gaussian-process model of a hybrid's correction to the bands, 4 runs: 2 to 4 s each on 4 vCPUs (AMD EPYC), summing to 11 s.", "HSE06+SOC single point with band energies, 3 runs (14 atoms, 30 k-points, light settings): from 8.1 min to 9.5 min (both of those: bands at 12 k-points) on 16 vCPUs, summing to 27 min.", "BoltzTraP2, band interpolation and Boltzmann transport (14 atoms, 16 bands, 264 irreducible k-points): 8 s on 4 vCPUs (AMD EPYC).", "BoltzTraP2, band interpolation and search for valleys (14 atoms, 16 bands, 264 irreducible k-points): 4 s on 4 vCPUs (AMD EPYC).", "Together these used 8.2 vCPU-hours."]}}